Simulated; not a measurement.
{"formula": "CoRhAsO6", "space_group": "P-31c", "property": "lattice thermal conductivity", "of": {"temperature_K": 600}, "method": {"name": "the phonons' Boltzmann equation with three-phonon, four-phonon and isotope scattering but none by electrons or spins, and wave-like tunnelling between branches, on forces from r²SCAN+U", "program": "The DFT code, phono3py 4.13 and FourPhonon 1.3, with our own scripts for the force constants", "known_error": "In our test of r²SCAN near 300 K on 44 crystals that are bonded in three dimensions, it lay typically 13% above single crystals' measured values and 50% above polycrystals', and one in ten was off by a factor of 2. None of those was a metal or a magnet, or held hydrogen."}, "notes": ["The crystal is taken as perfectly ordered, and any mixing of its elements on one kind of site, as in a solid solution, would usually lower the conductivity, and greatly if their masses differ widely.", "The conductivity is a mean over directions, for the perfect lattice as it is at 0 K, whether or not that survives to this temperature.", "The force constants were fitted to the forces in 78 randomly displaced supercells, without the long-range forces of Born charges, which need a gap.", "The forces are those of the ferromagnetic state that was calculated, at 0 K. Heat that the spins carry is left out, and so is their scattering of phonons. That scattering would lower the lattice's part, above all where the spins are disordered.", "The strongest bonds set the cubic forces' share, which says little of a loosely held atom.", "The carriers' medians are weighted by the heat that each mode carries, and that of the free path needn't be the product of the other two. These medians follow whichever modes still carry the heat, so more scattering can raise them.", "Branches are counted from the lowest at each wavevector.", "The phonons' mesh has 405 wavevectors, and a listed mode's share of the heat is that of all its equivalent wavevectors together. The modes nearest Γ also stand for the longer waves that the mesh misses, so their shares, and those of the lowest frequencies, depend on the mesh.", "Tunnelling between branches is in the conductivity, and is left out of the shares of the heat and of the medians.", "The heat capacity and the diffusivity too are the vibrations' alone.", "The supercells' electrons are smeared by 0.2 eV, which weakens any anomaly that comes from the Fermi surface.", "Wavevectors q are in the reciprocal axes of the conventional cell.", "The remaining notes are on the crystal's structure and ground state.", "r²SCAN+U can choose the wrong magnetic order, or give one to a crystal that really has none."], "caution": "Some of these results are doubtful; see the notes after them.", "values": {"conductivity_W_per_m_K": 6.7, "conductivity_by_axis_W_per_m_K": {"a": 8.0, "b": 8.0, "c": 4.0}, "isotopically_pure_conductivity_W_per_m_K": 6.7, "conductivity_in_100_nm_grains_W_per_m_K": 5.0, "conductivity_by_axis_within_one_100_nm_grain_W_per_m_K": {"a": 6.0, "b": 6.0, "c": 2.9}, "frequency_below_which_heat_is_carried_in_100_nm_grains_cm-1": {"50%": 105, "90%": 233}, "percent_of_heat_by_the_lowest_three_branches_in_100_nm_grains": 58, "lattice_thermal_diffusivity_mm2_per_s": 1.8, "isochoric_heat_capacity_MJ_per_m3_K": 3.7, "heat_carriers": {"median_free_path_nm": 21, "median_speed_km_per_s": 3.5, "median_lifetime_ps": 5.8, "percent_of_heat_capacity_that_carries_half_the_heat": 1.1}, "frequency_below_which_heat_is_carried_cm-1": {"50%": 90, "90%": 213}, "percent_of_heat_by_frequency_cm-1": {"0 to 50": 17, "50 to 100": 41, "100 to 150": 25, "150 to 200": 5, "200 to 250": 5, "250 to 300": 2, "over 300": 4}, "percent_of_heat_by_branch": {"1": 18, "2": 24, "3": 24, "4": 6, "5": 10, "6": 4, "7 to 54": 14}, "modes_that_carry_the_most_heat": [{"branch": 3, "at": "q = (1/9, 0, 0)", "equivalent_wavevectors": 6, "frequency_cm-1": 66, "speed_km_per_s": 7.5, "lifetime_ps": 17, "percent_of_heat": 9.4}, {"branch": 2, "at": "q = (1/9, 0, 0)", "equivalent_wavevectors": 6, "frequency_cm-1": 36, "speed_km_per_s": 4.1, "lifetime_ps": 33, "percent_of_heat": 5.4}, {"branch": 3, "at": "q = (1/9, 0, 1/5)", "equivalent_wavevectors": 12, "frequency_cm-1": 76, "speed_km_per_s": 6.7, "lifetime_ps": 6.9, "percent_of_heat": 5.0}, {"branch": 1, "at": "q = (1/9, 0, 1/5)", "equivalent_wavevectors": 12, "frequency_cm-1": 41, "speed_km_per_s": 3.4, "lifetime_ps": 25, "percent_of_heat": 4.9}, {"branch": 3, "at": "q = (0, 0, 1/5)", "equivalent_wavevectors": 2, "frequency_cm-1": 41, "speed_km_per_s": 5.3, "lifetime_ps": 39, "percent_of_heat": 3.4}, {"branch": 2, "at": "q = (1/9, 0, 1/5)", "equivalent_wavevectors": 12, "frequency_cm-1": 44, "speed_km_per_s": 3.9, "lifetime_ps": 10, "percent_of_heat": 2.4}, {"branch": 5, "at": "q = (2/9, 0, 1/5)", "equivalent_wavevectors": 12, "frequency_cm-1": 132, "speed_km_per_s": 6.4, "lifetime_ps": 3.6, "percent_of_heat": 1.9}, {"branch": 2, "at": "q = (2/9, −1/9, 1/5)", "equivalent_wavevectors": 6, "frequency_cm-1": 69, "speed_km_per_s": 3.9, "lifetime_ps": 16, "percent_of_heat": 1.7}], "heat_capacity_weighted_anharmonic_linewidth_percent_of_frequency": 2.5, "cubic_forces_at_classical_thermal_displacements_percent_of_harmonic": 17, "four_phonon_percent_of_heat_carrying_phonons_scattering": 8, "tunnelling_percent_of_conductivity": 6}, "structure": {"cell": {"a": 4.949, "c": 8.677}, "sites": [["Co", "2b", 0, 0, 0], ["Rh", "2c", "1/3", "2/3", 0.25], ["As", "2d", "2/3", "1/3", 0.25], ["O", "12i", 0.0184, 0.3606, 0.6342]], "relaxed_in": "r²SCAN+U (U = 2.3 eV on Co)", "starting_structure": "a calculated one from the Alexandria database"}, "ground_state": {"method": "r²SCAN+U", "program": "dft", "energy_above_hull_meV_per_atom": 78, "magnetic_order": "ferromagnetic", "kind_of_order_is_decided_in_this_method": false}, "notes_on_the_results": {"notes": ["In r²SCAN+U the crystal has no gap, or one of under 0.1 eV. Heat that electrons carry, which is most of a good metal's, is left out, and so is their scattering of phonons. In our test, InAs, InSb and black phosphorus, whose calculated gaps are under 0.1 eV, came within 13% of their measured conductivities. Cu, TiC and θ-TaN came within 15% of the lattice's part in published calculations that have that scattering, but W was 4 times as high. Al was about 2 to 3.5 times as high as published even without it. TiN, HfN, TaC and NbC, which were checked for their high values, were 4 to 9 times as high as published lattice parts.", "The conductivity would be 9% higher without four-phonon scattering, and unchanged in the relaxation-time approximation.", "Our own correction for the longest sound waves, which phono3py's mesh samples poorly, gives 13% of the conductivity.", "The grains' walls are taken to scatter every phonon. The conductivity in grains includes 0.41 W/(m K) of tunnelling, which was calculated again with the walls' scattering added to the modes' widths. The values by axis within one grain include tunnelling.", "Tunnelling isn't calculated again for the mean values without four-phonon scattering and with one isotope of each element, but is held at 0.41 W/(m K).", "By the fitted force constants, the lowest optical mode at Γ is 96 cm⁻¹, moving the atoms mostly perpendicular to c, with 40% of its kinetic energy on Rh, 32% on As and 29% on O; and the lowest mode of the waves that double the cell, at A, is 62 cm⁻¹, moving the atoms mostly perpendicular to c, with 34% of its kinetic energy on Rh, 28% on O, 25% on As and 13% on Co. A mode can be low because its atoms are heavy, so these shares needn't show which atom is held most loosely.", "A separate calculation of its harmonic spectrum, by frozen waves, found no imaginary mode at its own wavevectors.", "The remaining notes are on the crystal's structure and ground state.", "The magnetic order is undecided, since the lowest states are too close to rank with confidence.", "The Co and Rh ions lie on a symmetry axis and, by a rough count from the net moment, may have their d level partly filled, and no run started from a Jahn–Teller distortion that alternates from ion to ion. So r²SCAN+U could have missed a gap that needs such a distortion, or an order of the orbitals or charges.", "The crystal comes out as a metal with its U, which suits insulators: a U favours moments, and an order of charges or orbitals that would open a gap can be missed.", "The ground state leaves out spin–orbit coupling, which is strong on Rh, and can change or remove the moments, and with them the order and any gap."]}, "run_times": {"this_property": ["Drawing of randomly displaced supercells: 2 s on 4 vCPUs (Intel Xeon).", "r²SCAN+U single point, 82 runs (spin-polarised): from 74 s (54 atoms, 30 k-points) to 11 min (90 atoms, 48 k-points) on 16 vCPUs (Intel Xeon), summing to 4.4 h.", "phono3py and FourPhonon, phonon Boltzmann transport with three-phonon scattering and randomly sampled four-phonon processes, after a fit of force constants to given forces (18 atoms, 405 three-phonon q-points): 6.1 min on 16 vCPUs (AMD EPYC).", "Together these used 72 vCPU-hours."]}}